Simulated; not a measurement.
{"formula": "NdEr3S6", "space_group": "P2_1/m", "property": "self-trapping of a carrier as a small polaron", "of": {"carrier": "electron"}, "method": {"name": "r²SCAN supercell at one k-point, searched from several distortions in PBEsol, with the carrier's self-interaction avoided by taking its energy from an orbital of the distorted, neutral cell and its forces from a run with a twentieth of it", "program": "VASP 6.6.1, with our DFT code for the permittivities", "known_error": "In 34 cases in oxides and halides, of which only three were free holes, it agreed with measurement on whether a carrier traps itself."}, "notes": ["Only a few of the crystal's bonds and sites were distorted, so a trap elsewhere isn't ruled out.", "The remaining notes are on the crystal's structure and ground state.", "Nd and Er are calculated as trivalent, with their 4f electrons held in the core, so those moments and levels are left out. Their PAW files are pslibrary's, regenerated with an added f projector that was set by agreement with VASP.", "The gap in r²SCAN is typically 20 to 30% too narrow, by our tests."], "structure": {"cell": {"a": 10.992, "b": 3.952, "c": 11.262, "beta": 108.85}, "sites": [["Nd", "2e", 0.0492, 0.25, 0.1952], ["Er", "2e", 0.1614, 0.25, 0.5868], ["Er", "2e", 0.4412, 0.25, 0.3328], ["Er", "2e", 0.6801, 0.25, 0.0019], ["S", "2e", 0.1186, 0.25, 0.9635], ["S", "2e", 0.3944, 0.25, 0.5584], ["S", "2e", 0.4777, 0.25, 0.1117], ["S", "2e", 0.7343, 0.25, 0.7719], ["S", "2e", 0.8027, 0.25, 0.2513], ["S", "2e", 0.9182, 0.25, 0.5932]], "relaxed_in": "r²SCAN", "starting_structure": "a calculated one from the Materials Project"}, "values": {"trapping_energy_eV": 0.0}, "ground_state": {"method": "r²SCAN", "program": "our DFT code", "energy_above_hull_meV_per_atom": 0, "magnetic_order_without_4f_moments": "none"}, "notes_on_the_results": {"notes": ["The supercell has 60 atoms, and its images lie 11.0 Å apart. In that cell, at one mean-value k-point, away from Γ, VASP relaxed five starting distortions with PBEsol, in which none bound the electron, and then the likeliest of them with r²SCAN. In r²SCAN, at that k-point, the undistorted cell's lowest empty orbital is 46% on Er, 40% on Nd and 14% on S, counting only what lies within spheres about the atoms, which would miss much of it if it is s-like.", "No self-trapped electron was found. From the likeliest starting structure it spread too far to count as localised in both functionals, even when the forces that it exerts on the atoms were artificially increased. So the trapping energy is given as 0. A large polaron, wider than the cell, isn't ruled out.", "A starting distortion around a single atom was calculated for Er and Nd, and for no other element. The 4f shell of Er and Nd is frozen, so the electron can't go into it here. If it does in the real crystal, it is trapped more deeply."]}, "run_times": {"this_property": ["Our DFT code, r²SCAN single point (20 atoms, 24 k-points): 19 s on 4 vCPUs (Intel Xeon).", "Our DFT code, r²SCAN DFPT Γ-point phonons, permittivity and Born charges with their ground state (20 atoms, 48 k-points, 336-point k-mesh for the field's response in a reduced basis): 34 min on 16 vCPUs (Intel Xeon)."]}}